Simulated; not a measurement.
{"formula": "Na2(IO3)(OH)", "space_group": "Pmn2_1", "property": "effective masses", "method": {"name": "r²SCAN without spin–orbit coupling or phonons, as the bare bands' conductivity masses, averaged over each edge's carriers at 300 K", "program": "The DFT code and BoltzTraP2 26.3.1", "known_error": "We have no test on bands as narrow as its holes', whose masses depend strongly on the functional, and whose real carriers often hop as small polarons, while in our tests the electrons' masses of 12 semiconductors were 8% off HSE06's."}, "notes": ["A carrier's mass is the harmonic mean over directions.", "The distance to the next band is the least at one k-point, among the states within 0.1 eV of the edge.", "Spin–orbit coupling on its heavy atoms can change the masses markedly.", "Coordinates of k are in the reciprocal axes of the conventional cell.", "The remaining notes are on the crystal's structure and ground state.", "The gap in r²SCAN is typically 20 to 30% too narrow, by our tests.", "With spin–orbit coupling a gap in r²SCAN is usually too narrow, so it needn't be nearer the real one than the gap without."], "structure": {"cell": {"a": 6.795, "b": 5.529, "c": 5.671}, "sites": [["Na", "4b", 0.2288, 0.0165, 0], ["H", "2a", 0, 0.7166, 0.1778], ["I", "2a", 0, 0.5088, 0.606], ["O", "2a", 0, 0.2081, 0.7441], ["O", "2a", 0, 0.8575, 0.2783], ["O", "4b", 0.2017, 0.656, 0.7602]], "relaxed_in": "r²SCAN", "starting_structure": "a calculated one from the Alexandria database"}, "values": {"electron_mass_mₑ": 1.5, "electron_masses_by_direction_mₑ": {"along a": 0.9, "along c": 1.8, "along b": 3.7}, "electron_density_of_states_mass_mₑ": 6.5, "effective_density_of_conduction_states_at_300_K_per_cm3": 4.2e+20, "conduction_bottom_at": "near k = (0.15, 0.5, 0.12)", "distance_to_the_next_conduction_band_eV": 0.0, "hole_mass_mₑ": 4.4, "hole_masses_by_direction_mₑ": {"along c": 3.1, "along b": 3.5, "along a": 13}, "hole_density_of_states_mass_mₑ": 12, "effective_density_of_valence_states_at_300_K_per_cm3": 1.1e+21, "valence_top_at": "near k = (0.1, 0.5, 0)", "distance_to_the_next_valence_band_eV": 0.0}, "ground_state": {"method": "r²SCAN", "program": "dft", "energy_above_hull_meV_per_atom": 40, "magnetic_order": "none"}, "notes_on_the_results": {"notes": ["The conduction band comes within 0.02 eV of its bottom at a point near k = (0.1, 0.5, 0) too."]}, "run_times": {"this_property": ["r²SCAN single point with band energies, 2 runs (16 atoms, 48 k-points): 7 s (bands at 2 k-points) and 29 s (bands at 54 k-points) on 4 vCPUs (Intel Xeon).", "r²SCAN single point with band energies, 5 runs (16 atoms, 48 k-points): from 9 s (bands at 251 k-points) to 38 s (bands at 320 k-points) on 16 vCPUs, summing to 1.9 min.", "BoltzTraP2, band interpolation and Boltzmann transport (16 atoms, 6 bands, 792 irreducible k-points): 27 s on 4 vCPUs (AMD EPYC).", "Together these used 34 vCPU-minutes."]}}